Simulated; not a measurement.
{"formula": "Cu2MnO5", "space_group": "P-1", "property": "infrared spectrum", "method": {"name": "r²SCAN+U (U = 1.7 eV on Mn), from the harmonic vibrations at Γ and the Born charges, with those charges from Berry phases, and with the electronic permittivity in HSE06", "program": "dft", "known_error": "In our tests of r²SCAN on 200 measured infrared and Raman lines of 41 crystals, half of the frequencies were within 1.6% and nine in ten within 7%, soft ones worst, but no intensity was compared with a measurement; none of those tests was on a magnet."}, "notes": ["In our tests HSE06's electronic permittivity was 5% below the measured one in MnO, and 7 to 25% below PBEsol+U's in four oxides.", "By symmetry, the optical modes are 21Ag, seen in Raman spectra alone; and 24Au, seen in infrared spectra alone.", "Only a few kinds of bond are examined in naming a mode's motion, so it may also stretch others.", "The lines are at their harmonic, transverse frequencies. Stability away from Γ wasn't calculated. Intensities are areas, averaged over directions and for a mole of the formula as it's written. A relative one has the largest as 100, and is null where symmetry forbids the line. Only the main shares of the kinetic energy are given.", "The remaining notes are on the crystal's structure and ground state.", "r²SCAN binds monovalent Cu in oxides too weakly against divalent Cu and the metal, by about 0.1 eV for each Cu atom in our test against measurement. So it makes Cu₂O unstable against CuO and Cu, though the real one is stable.", "r²SCAN+U can choose the wrong magnetic order, or give one to a crystal that really has none."], "caution": "The crystal's structure or ground state is in some doubt; see the notes after the results.", "structure": {"cell": {"a": 5.464, "b": 5.787, "c": 7.298, "alpha": 106.73, "beta": 98.7, "gamma": 111.32}, "sites": [["Cu", "1a", 0, 0, 0], ["Cu", "1e", 0.5, 0.5, 0], ["Cu", "2i", 0.054, 0.6689, 0.2152], ["Mn", "2i", 0.3801, 0.8069, 0.7009], ["O", "2i", 0.159, 0.3813, 0.0438], ["O", "2i", 0.2522, 0.6929, 0.4582], ["O", "2i", 0.2618, 0.0072, 0.8295], ["O", "2i", 0.2705, 0.0238, 0.2282], ["O", "2i", 0.3156, 0.5371, 0.7785]], "relaxed_in": "r²SCAN+U (U = 1.7 eV on Mn)", "starting_structure": "a calculated one from the Open Quantum Materials Database"}, "values": {"infrared_active_lines": 24, "strongest_line_cm-1": 877, "its_intensity_km_per_mol": 1651, "total_intensity_km_per_mol": 5884, "highest_polar_longitudinal_frequency_cm-1": 943, "lines": [{"frequency_cm-1": 89, "symmetry": "Ag", "relative_intensity": null, "raman_active": true, "kinetic_energy": "O 79%", "motion": "turns MnO₄ groups"}, {"frequency_cm-1": 102, "symmetry": "Au", "relative_intensity": 0, "raman_active": false, "kinetic_energy": "Cu 53%, O 39%"}, {"frequency_cm-1": 106, "symmetry": "Ag", "relative_intensity": null, "raman_active": true, "kinetic_energy": "O 53%, Mn 34%", "motion": "shifts MnO₄ groups"}, {"frequency_cm-1": 116, "symmetry": "Au", "relative_intensity": 0, "raman_active": false, "kinetic_energy": "Cu 63%, O 34%"}, {"frequency_cm-1": 131, "symmetry": "Ag", "relative_intensity": null, "raman_active": true, "kinetic_energy": "Cu 43%, Mn 31%, O 26%"}, {"frequency_cm-1": 135, "symmetry": "Au", "relative_intensity": 1, "raman_active": false, "kinetic_energy": "O 54%, Cu 37%"}, {"frequency_cm-1": 148, "symmetry": "Ag", "relative_intensity": null, "raman_active": true, "kinetic_energy": "Cu 73%, O 24%"}, {"frequency_cm-1": 165, "symmetry": "Ag", "relative_intensity": null, "raman_active": true, "kinetic_energy": "O 54%, Cu 31%, Mn 16%"}, {"frequency_cm-1": 173, "symmetry": "Au", "relative_intensity": 0, "raman_active": false, "kinetic_energy": "O 68%, Cu 29%"}, {"frequency_cm-1": 173, "symmetry": "Au", "relative_intensity": 2, "raman_active": false, "kinetic_energy": "Cu 63%, O 32%"}, {"frequency_cm-1": 185, "symmetry": "Au", "relative_intensity": 2, "raman_active": false, "kinetic_energy": "Cu 56%, O 38%"}, {"frequency_cm-1": 190, "symmetry": "Ag", "relative_intensity": null, "raman_active": true, "kinetic_energy": "O 97%", "motion": "turns MnO₄ groups"}, {"frequency_cm-1": 204, "symmetry": "Ag", "relative_intensity": null, "raman_active": true, "kinetic_energy": "Cu 60%, O 23%, Mn 17%"}, {"frequency_cm-1": 220, "symmetry": "Au", "relative_intensity": 5, "raman_active": false, "kinetic_energy": "Cu 62%, O 28%"}, {"frequency_cm-1": 237, "symmetry": "Au", "relative_intensity": 5, "raman_active": false, "kinetic_energy": "Cu 57%, O 29%"}, {"frequency_cm-1": 251, "symmetry": "Au", "relative_intensity": 6, "raman_active": false, "kinetic_energy": "Cu 80%, O 19%"}, {"frequency_cm-1": 284, "symmetry": "Ag", "relative_intensity": null, "raman_active": true, "kinetic_energy": "O 55%, Mn 30%"}, {"frequency_cm-1": 285, "symmetry": "Au", "relative_intensity": 0, "raman_active": false, "kinetic_energy": "Cu 61%, O 29%"}, {"frequency_cm-1": 307, "symmetry": "Au", "relative_intensity": 3, "raman_active": false, "kinetic_energy": "O 88%", "motion": "bends MnO₄ groups"}, {"frequency_cm-1": 317, "symmetry": "Ag", "relative_intensity": null, "raman_active": true, "kinetic_energy": "O 86%", "motion": "bends MnO₄ groups"}, {"frequency_cm-1": 327, "symmetry": "Au", "relative_intensity": 3, "raman_active": false, "kinetic_energy": "Cu 37%, O 33%, Mn 30%"}, {"frequency_cm-1": 330, "symmetry": "Ag", "relative_intensity": null, "raman_active": true, "kinetic_energy": "O 88%", "motion": "bends MnO₄ groups"}, {"frequency_cm-1": 355, "symmetry": "Ag", "relative_intensity": null, "raman_active": true, "kinetic_energy": "O 59%, Mn 24%, Cu 17%", "motion": "bends MnO₄ groups"}, {"frequency_cm-1": 361, "symmetry": "Au", "relative_intensity": 2, "raman_active": false, "kinetic_energy": "O 58%, Cu 23%, Mn 19%", "motion": "bends MnO₄ groups"}, {"frequency_cm-1": 369, "symmetry": "Ag", "relative_intensity": null, "raman_active": true, "kinetic_energy": "O 81%", "motion": "bends MnO₄ groups"}, {"frequency_cm-1": 379, "symmetry": "Au", "relative_intensity": 6, "raman_active": false, "kinetic_energy": "O 65%, Cu 25%"}, {"frequency_cm-1": 383, "symmetry": "Au", "relative_intensity": 2, "raman_active": false, "kinetic_energy": "O 61%, Mn 21%, Cu 18%", "motion": "bends MnO₄ groups"}, {"frequency_cm-1": 411, "symmetry": "Ag", "relative_intensity": null, "raman_active": true, "kinetic_energy": "O 81%", "motion": "stretches Cu–O"}, {"frequency_cm-1": 416, "symmetry": "Ag", "relative_intensity": null, "raman_active": true, "kinetic_energy": "O 91%", "motion": "stretches Cu–O"}, {"frequency_cm-1": 444, "symmetry": "Ag", "relative_intensity": null, "raman_active": true, "kinetic_energy": "O 91%", "motion": "stretches Cu–O"}, {"frequency_cm-1": 452, "symmetry": "Au", "relative_intensity": 10, "raman_active": false, "kinetic_energy": "O 81%", "motion": "stretches Cu–O"}, {"frequency_cm-1": 467, "symmetry": "Au", "relative_intensity": 11, "raman_active": false, "kinetic_energy": "O 82%, Cu 17%", "motion": "stretches Cu–O"}, {"frequency_cm-1": 471, "symmetry": "Au", "relative_intensity": 4, "raman_active": false, "kinetic_energy": "O 86%", "motion": "stretches Cu–O"}, {"frequency_cm-1": 503, "symmetry": "Ag", "relative_intensity": null, "raman_active": true, "kinetic_energy": "O 91%", "motion": "stretches Cu–O"}, {"frequency_cm-1": 509, "symmetry": "Au", "relative_intensity": 31, "raman_active": false, "kinetic_energy": "O 80%, Cu 18%", "motion": "stretches Cu–O"}, {"frequency_cm-1": 525, "symmetry": "Ag", "relative_intensity": null, "raman_active": true, "kinetic_energy": "O 94%", "motion": "stretches Cu–O"}, {"frequency_cm-1": 584, "symmetry": "Au", "relative_intensity": 37, "raman_active": false, "kinetic_energy": "O 75%, Cu 23%", "motion": "stretches Cu–O"}, {"frequency_cm-1": 686, "symmetry": "Ag", "relative_intensity": null, "raman_active": true, "kinetic_energy": "O 89%", "motion": "stretches Mn–O"}, {"frequency_cm-1": 708, "symmetry": "Au", "relative_intensity": 24, "raman_active": false, "kinetic_energy": "O 89%", "motion": "stretches Mn–O"}, {"frequency_cm-1": 733, "symmetry": "Ag", "relative_intensity": null, "raman_active": true, "kinetic_energy": "O 84%, Mn 16%", "motion": "stretches Mn–O"}, {"frequency_cm-1": 738, "symmetry": "Au", "relative_intensity": 60, "raman_active": false, "kinetic_energy": "O 86%", "motion": "stretches Mn–O"}, {"frequency_cm-1": 786, "symmetry": "Ag", "relative_intensity": null, "raman_active": true, "kinetic_energy": "O 76%, Mn 24%", "motion": "stretches Mn–O antisymmetrically"}, {"frequency_cm-1": 804, "symmetry": "Au", "relative_intensity": 39, "raman_active": false, "kinetic_energy": "O 78%, Mn 22%", "motion": "stretches Mn–O antisymmetrically"}, {"frequency_cm-1": 877, "symmetry": "Au", "relative_intensity": 100, "raman_active": false, "kinetic_energy": "O 77%, Mn 23%", "motion": "stretches Mn–O antisymmetrically"}, {"frequency_cm-1": 886, "symmetry": "Ag", "relative_intensity": null, "raman_active": true, "kinetic_energy": "O 77%, Mn 23%", "motion": "stretches Mn–O antisymmetrically"}]}, "ground_state": {"method": "r²SCAN+U", "program": "dft", "energy_above_hull_meV_per_atom": 171, "magnetic_order": "antiferromagnetic"}, "notes_on_the_results": {"notes": ["The Born charges, as means over directions and each element's atoms, are 2.20 for Cu, 3.99 for Mn and −1.68 for O. A line's dipole needn't follow from the mean Born charges, since their principal values run from 0.65 to 4.38 for Cu, from 2.67 to 5.40 for Mn and from −4.36 to 0.23 for O.", "The remaining notes are on the crystal's structure and ground state.", "The crystal's relaxation began in space group C2/m with 16 atoms in the primitive cell, and didn't keep that symmetry.", "The crystal has moments on Cu, which has no U, and in our tests on such compounds the gap in r²SCAN+U was typically a third of HSE06's."]}, "run_times": {"this_property": ["r²SCAN+U finite-difference Γ-point phonons with their ground state (32 atoms, 112 k-points, spin-polarised): 73 min on 16 vCPUs (Intel Xeon).", "r²SCAN+U single point with Berry-phase polarisation, 49 runs (32 atoms, 147 k-points, spin-polarised): 32 s to 7.0 min each on 16 vCPUs, summing to 2.1 h.", "HSE06 single point (32 atoms, 24 k-points, spin-polarised): 34 min on 16 vCPUs (AMD EPYC).", "HSE06 DFPT permittivity and Born charges with their ground state (32 atoms, 24 k-points, further k-points of its own for the field's response, spin-polarised): 47 min on 32 vCPUs (Intel Xeon).", "Together these used 88 vCPU-hours."]}}